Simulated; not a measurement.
{"formula": "NaTl3Np2Te6", "space_group": "C2/m", "property": "altermagnetism and spin splitting", "method": {"name": "r²SCAN+rVV10", "program": "dft", "known_error": "Its classing of a given order agreed with a second analysis for all 137 antiferromagnets in our tests, so it is as sure as the calculated order and structure."}, "notes": ["The values leave out spin–orbit coupling.", "The remaining notes are on the crystal's structure and ground state.", "A partly filled 5f shell has several states in r²SCAN, and a calculation can end in one that is up to 0.1 eV per atom above the lowest, with another gap and another ranking of the magnetic orders.", "The moments on neptunium are the spins alone, without the orbital moment, which opposes the spin and is usually as large or larger. The real moments on neptunium, and their order, may be quite different, or they may vanish.", "With moments on an open 5f shell, the gap in r²SCAN+rVV10 was typically one to two thirds of HSE06's in our tests, both without spin–orbit coupling, which may narrow them.", "With spin–orbit coupling a gap in r²SCAN+rVV10 is usually too narrow, so it needn't be nearer the real one than the gap without.", "r²SCAN+rVV10 can choose the wrong magnetic order, or give one to a crystal that really has none."], "structure": {"cell": {"a": 7.755, "b": 13.37, "c": 8.409, "beta": 107.61}, "sites": [["Na", "2a", 0, 0, 0], ["Tl", "2d", 0, 0.5, 0.5], ["Tl", "4h", 0, 0.159, 0.5], ["Np", "4g", 0, 0.3318, 0], ["Te", "4i", 0.2804, 0, 0.7895], ["Te", "8j", 0.249, 0.3235, 0.7774]], "relaxed_in": "r²SCAN+rVV10", "starting_structure": "a calculated one from the Alexandria database"}, "values": {"is_altermagnet": false, "largest_spin_moment_within_a_sphere_μB": 3.35}, "ground_state": {"method": "r²SCAN+rVV10", "program": "dft", "energy_above_hull_meV_per_atom": 37, "magnetic_order": "antiferromagnetic"}, "notes_on_the_results": {"notes": ["In the calculated order, spins are opposed in all of the Np–Np pairs at 4.45 Å and in all at 4.50 Å. The real crystal's pattern can be another.", "It isn't an altermagnet, since an inversion takes one spin's atoms to the other's, which makes the two spins' bands the same at every k-point. None of the orders that were searched is one."]}}